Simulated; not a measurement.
{"formula": "LuCoSi", "space_group": "Pnma", "property": "magnetocrystalline anisotropy and orbital moments", "method": {"name": "r²SCAN with spin–orbit coupling, in the projected form, by second variation, summed by tetrahedra, without the spins' canting", "program": "dft", "known_error": "On 20 ferromagnetic metals in our tests, given their measured structures and orders, it had the measured easy direction for 16 and the anisotropy constant within a factor of two for 10, but another order can reverse its sign. r²SCAN has no unique form for spins that can tilt. On 60 random magnets with small cells, in the DFT code but with smearing, older PAW data and coarser k-meshes, the spin–orbit part in its multicollinear form, which we trust less, differed from the projected form's by a median of 21%, and had the other sign for 6."}, "notes": ["The anisotropy is for 0 K, and includes the dipolar energy. We haven't tested the orbital moments against measurements.", "The remaining notes are on the crystal's structure and ground state.", "r²SCAN can give a metal moments that are too large, or that the real one lacks, and can choose the wrong order."], "values": {"anisotropy_constant_MJ_per_m3": 0.31, "anisotropy_energy_meV_per_magnetic_atom": 0.092, "easy_axis": "a", "hard_axis": "b", "direction_is_clear_of_the_k_point_error": true, "orbital_moments_μB": {"spins along a": {"Co": 0.05}, "spins along c": {"Co": 0.053}}}, "structure": {"cell": {"a": 6.66, "b": 4.096, "c": 6.905}, "sites": [["Lu", "4c", 0.0131, 0.25, 0.1946], ["Co", "4c", 0.3445, 0.25, 0.9337], ["Si", "4c", 0.1992, 0.25, 0.603]], "relaxed_in": "r²SCAN", "starting_structure": "a calculated one from the Materials Project"}, "ground_state": {"method": "r²SCAN", "program": "dft", "energy_above_hull_meV_per_atom": 0, "magnetic_order": "antiferromagnetic"}, "notes_on_the_results": {"notes": ["In the calculated order, spins are parallel out to 4.10 Å, and opposed in all of the Co–Co pairs at 4.19 Å and in all at 4.21 Å. The real crystal's pattern can be another.", "Spin–orbit coupling is added to the collinear state by second variation. In r²SCAN the spin moments within atomic spheres are Co ±0.88 μB.", "The easiest direction is a. Spins along c cost 0.092 meV per magnetic atom more, and along b, the hardest, 0.172. The barrier between the first two is K = 0.314 MJ/m³, to within about 0.057 from the k-points and how they are summed.", "In meV per magnetic atom, the energy along c less that along a is made of +0.108 from spin–orbit coupling in second variation with smearing, −0.018 from removing the smearing and +0.002 from the dipolar fields between the atoms (without a sample's shape). Half the change in each element's spin–orbit energy is Lu +0.051, Co +0.053, Si +0.001. That splits what two elements cause together equally between them, and would add up to the first part if second order were exact.", "Orbital moments are means over a site's atoms, projected on orthogonalised (Löwdin) atomic orbitals, in second variation, and positive where parallel to the atom's spin.", "The dipolar part is summed over the spin density of the run without spin–orbit coupling. It leaves out each atom's field on itself, taking an atom to be all the points that lie nearest to it.", "In its projected form, r²SCAN sees the spin density only along the direction that is being tested, so a tilt of the spins away from that direction has no exchange field. Symmetry lets the spins cant when they lie along some of these directions. The projected form leaves out the energy of that canting, which can exceed the whole anisotropy, and reverse its sign.", "The finest k-mesh has 6,750 points. The directions' energies are summed on it by tetrahedra, which have no smearing but converge more slowly with the k-mesh. The density, the spin and orbital moments and the elements' shares have a Gaussian smearing of 0.1 eV. The PAW data and the cutoff, of 561 eV, are the defaults of the DFT code."]}, "run_times": {"this_property": ["r²SCAN single point (12 atoms, 250 k-points, spin-polarised): 38 s on 8 vCPUs (Intel Xeon).", "NumPy and SciPy, dipolar sum over the spin density: 5 s on 8 vCPUs (Intel Xeon).", "r²SCAN single point with force-theorem magnetic anisotropy, continued from the converged state, 2 runs (12 atoms, 250 k-points, spin-polarised): 4.8 min (2,000-point k-mesh for the non-self-consistent bands) and 12 min (6,750-point k-mesh for the non-self-consistent bands) on 8 vCPUs (Intel Xeon).", "Together these used 2.4 vCPU-hours."]}}